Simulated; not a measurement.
{"formula": "Au2GaTe3", "space_group": "Cc", "property": "band gap", "method": {"name": "HSE06, without phonons or spin–orbit coupling, but for the values that name the coupling", "program": "dft", "known_error": "In our tests HSE06 closed several narrow gaps, of up to 0.3 eV, and an optical one of 0.75 eV. A zero can also be false where the real crystal has a lower symmetry."}, "notes": ["The calculation keeps the crystal's symmetry, so it could miss a gap that needs orbitals or charges to order, or atoms to pair."], "structure": {"cell": {"a": 7.567, "b": 13.178, "c": 7.516, "beta": 109.28}, "sites": [["Au", "4a", 0, 0.0826, 0], ["Au", "4a", 0.0107, 0.2567, 0.5032], ["Ga", "4a", 0.0193, 0.416, 0.0141], ["Te", "4a", 0.3843, 0.0785, 0.1377], ["Te", "4a", 0.3859, 0.4129, 0.1239], ["Te", "4a", 0.3871, 0.2479, 0.6259]], "relaxed_in": "r²SCAN+rVV10", "starting_structure": "a calculated one from the Alexandria database"}, "values": {"band_gap_eV": 0.0, "band_gap_with_spin_orbit_eV": 0.0}, "ground_state": {"method": "r²SCAN+rVV10", "program": "dft", "energy_above_hull_meV_per_atom": 67, "band_gap_eV": 0.0, "band_gap_with_spin_orbit_eV": 0.0, "magnetic_order": "none"}, "notes_on_the_results": {"notes": ["When HSE06 is made self-consistent with spin–orbit coupling, there is still no gap."]}, "run_times": {"this_property": ["HSE06 single point with band energies (12 atoms, 36 k-points, bands at 6 k-points): 52 s on 16 vCPUs (AMD EPYC).", "r²SCAN+SOC single point with band energies (12 atoms, 100 k-points, with a search for the band edges over many further k-points): 62 s on 16 vCPUs (AMD EPYC).", "HSE06+SOC single point with band energies (12 atoms, 36 k-points, bands at 4 k-points): 10 min on 32 vCPUs (Intel Xeon).", "r²SCAN single point (12 atoms, 3×3×3 k-mesh): 40 s on 4 vCPUs (Intel Xeon).", "r²SCAN single point (12 atoms, 294 k-points): 17 s on 16 vCPUs (AMD EPYC).", "r²SCAN single point with band energies (12 atoms, 135 k-points, bands at 211 k-points): 33 s on 16 vCPUs (AMD EPYC).", "Together these used 6.1 vCPU-hours."]}}